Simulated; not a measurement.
{"material": "amorphous Si₆₇Zr₂₄B₉ oxynitride with 16% N", "nominal_atomic_percent": {"B": 3.2, "N": 10.31, "O": 54.11, "Si": 23.84, "Zr": 8.54}, "how_its_cells_were_made": "The learned potential PET-MAD-S 1.6 cooled 6 melts of about 100 atoms (starting temperature 4200 to 4500 K) at 120 K/ps, with its pressure corrected to DFT's, to 45% of their starting temperature, and then to 300 K in a few ps. VASP, in r²SCAN+rVV10 without spin, then relaxed each glass's atoms and volume at 0 K. Springs kept the hot anions from pairing. So fast a quench leaves more disorder than a real glass has, and the composition may really crystallise or unmix.", "cell": "Number 4 of 6. One cell's values scatter about the glass's.", "atoms_in_the_cell": {"B": 3, "N": 9, "O": 53, "Si": 23, "Zr": 8}, "structure": {"method": "A learned potential's quench, last relaxed in r²SCAN+rVV10 by our DFT code.", "cubic_cell_side_angstrom": 10.611, "positions_angstrom": {"B": [[1.01, 5.61, 0.67], [6.32, 6.17, 0.53], [5.54, 9.29, 9.76]], "N": [[9.38, 0.04, 4.21], [8.0, 6.69, 7.43], [6.07, 2.9, 7.92], [8.11, 0.84, 6.91], [0.39, 4.82, 4.01], [1.84, 9.07, 8.2], [6.54, 8.45, 9.21], [10.56, 0.33, 6.89], [8.65, 3.04, 1.9]], "O": [[4.09, 9.56, 4.94], [7.6, 4.56, 5.38], [6.06, 10.0, 0.32], [9.11, 6.87, 9.98], [9.16, 9.77, 9.24], [1.24, 8.64, 5.87], [5.31, 0.78, 6.48], [1.59, 2.97, 5.65], [0.94, 3.44, 8.25], [10.39, 0.81, 1.77], [5.77, 6.0, 8.29], [8.68, 5.68, 2.83], [0.08, 8.87, 2.67], [1.55, 0.23, 3.57], [4.96, 6.46, 0.19], [3.79, 1.44, 4.32], [10.11, 2.3, 10.22], [4.35, 1.82, 9.91], [9.5, 2.51, 5.2], [4.27, 9.47, 9.37], [4.2, 4.33, 9.38], [3.6, 6.91, 5.71], [2.09, 7.07, 3.24], [2.62, 0.39, 6.45], [0.09, 6.34, 1.39], [6.14, 2.13, 1.0], [3.27, 6.8, 8.74], [8.16, 0.86, 0.32], [3.31, 1.13, 1.68], [5.86, 6.15, 3.9], [6.52, 0.72, 8.98], [8.82, 4.58, 8.55], [2.06, 2.85, 0.01], [7.2, 7.09, 1.02], [6.37, 3.57, 3.35], [5.17, 4.59, 5.79], [5.88, 8.0, 6.48], [2.19, 0.37, 9.99], [9.52, 7.02, 5.0], [10.44, 6.7, 7.54], [1.85, 2.74, 3.05], [2.32, 5.65, 0.7], [2.61, 4.97, 6.84], [6.96, 9.28, 4.28], [3.13, 4.62, 4.27], [8.92, 8.96, 6.78], [4.69, 8.16, 2.53], [2.38, 8.58, 0.34], [6.84, 4.94, 0.27], [0.22, 4.71, 10.47], [3.37, 2.62, 7.62], [8.23, 9.5, 1.98], [7.13, 1.06, 3.16]], "Si": [[2.66, 1.34, 3.16], [9.21, 6.16, 8.55], [3.69, 5.32, 5.6], [0.05, 10.42, 3.07], [1.39, 10.01, 6.82], [3.99, 0.39, 5.58], [4.54, 2.91, 8.7], [6.21, 4.74, 4.47], [2.65, 9.46, 9.64], [7.89, 10.22, 3.4], [7.03, 2.45, 2.34], [2.07, 3.41, 7.11], [1.7, 3.82, 4.23], [9.18, 10.28, 7.72], [6.53, 1.26, 7.44], [0.72, 3.27, 9.85], [6.57, 0.93, 10.59], [6.51, 7.52, 7.82], [4.43, 5.91, 9.33], [2.98, 1.53, 0.15], [9.42, 0.98, 5.68], [9.24, 7.46, 6.46], [9.38, 1.75, 0.95]], "Zr": [[2.05, 7.3, 7.14], [9.22, 4.03, 3.96], [8.74, 5.34, 0.95], [7.12, 4.55, 7.39], [3.19, 7.36, 1.65], [0.16, 7.0, 3.36], [8.07, 8.81, 0.11], [5.35, 8.15, 4.44]]}}, "density": {"method": "The volume that VASP's r²SCAN+rVV10 gave after the learned potential's quench.", "known_error": "It was 4% from the measured density (root mean square) in 45 oxide glasses and dense films.", "g_per_cm3": 3.31}, "thermal_conductivity": {"method": "Calculated by the harmonic theory of Allen and Feldman, in r²SCAN+rVV10 without spin, by our plane-wave PAW DFT code. That relaxed the cell's atoms again at its volume, to 0.003 eV/Å, and found its force constants by perturbation theory, at 500 eV and Γ. They were interpolated to 4×4×4 wavevectors, with the long-ranged forces of the Born charges. A mode's diffusivity sums its couplings to the others by the heat flux, and we gave that sum's delta function a Gaussian's standard deviation of 1.5 meV, which is four spacings of the lower half of the modes. The modes have Bose–Einstein statistics, and the structure is frozen at every temperature. Anharmonicity, the long free paths of sound waves, any electrons' heat and a film's interfaces are left out.", "known_error": "It usually reads low, and it failed its check on films. For about 55 bulk oxide glasses at room temperature, it gave a median 0.8 of the measured value, and 0.65 to 1.1 for eight in ten. About a quarter of those were measured as diffusivities, which we multiplied by our own heat capacities. For 19 oxide and nitride films the median was 0.8 too, but that range was 0.5 to 1.6, and it predicted the changes between one laboratory's films no better than assuming none. In–Zn and In–Ga–Zn oxides read 0.45 to 0.75, and no oxide of Hf or Zr could be checked. Other temperatures are nearly unchecked, and the cold values can be much lower still, as Si₃N₄'s was at 100 K.", "at_300_k_w_per_m_k": 0.894, "along_x_y_and_z_at_300_k_w_per_m_k": [0.889, 0.868, 0.925], "by_temperature_w_per_m_k": {"100 K": 0.446, "150 K": 0.621, "200 K": 0.741, "250 K": 0.828, "300 K": 0.894, "400 K": 0.984, "500 K": 1.04, "600 K": 1.08}}, "dielectric_response": {"method": "Perturbation theory in r²SCAN+rVV10 by our DFT code, on a shifted 2×2×2 mesh, with the ions' part from the harmonic modes at Γ. One soft mode can dominate that part in a cell.", "known_error": "These weren't themselves checked against measurements. In 356 oxide cells both constants were a median 2% above those of a method in VASP, whose static constant erred by about 25% against measured oxides. That one was 1.6 to 1.8 times too high for five of nine films with much La or Zr, and only 0.4 to 0.6 of the four highest measured constants, those of Nb₂O₅, SrTa₂O₆, LaLuO₃ and a bismuth borate.", "electronic_dielectric_constant": 3.14, "static_dielectric_constant": 8.31, "mean_born_charges_e": {"B": 2.15, "N": -2.29, "O": -1.92, "Si": 3.44, "Zr": 4.61}}, "run_times": ["r²SCAN+rVV10 relaxation, perturbation theory with a field and Allen–Feldman sums in our DFT code (96 atoms): 369 s on 16 vCPUs (AMD EPYC)."]}